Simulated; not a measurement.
{"formula": "BaAg2HfS4", "space_group": "I222", "property": "refractive index and optical absorption", "method": {"name": "r²SCAN+rVV10 by independent particles, moved to HSE06's gap, without excitons, local fields, phonons or spin–orbit coupling", "program": "dft", "known_error": "In our tests on 54 crystals with direct gaps over 1.2 eV, it missed the refractive index measured below the gap by 3% on average, while Abbe numbers were about a quarter too high, and absorption near the edge was often only half the measured."}, "notes": ["The onsets share the error of HSE06's gap. In our tests on nine compounds of Cu with an early transition metal, HSE06 was usually too wide, by 0.3 eV on average, and in two such oxides of Ag it was within 0.25.", "Coordinates of k are in the reciprocal axes of the conventional cell.", "The remaining notes are on the crystal's structure and ground state.", "r²SCAN+rVV10 puts Cu's and Ag's filled d levels too high, so such a compound's gap is typically 0.6 to 1.1 eV too narrow, and can close."], "values": {"refractive_index_at_long_wavelengths": 2.48, "electronic_permittivity": 6.13, "refractive_index_at_589_nm": 2.71, "refractive_index_at_589_nm_by_polarisation": {"along a": 2.65, "along b": 2.75, "along c": 2.72}, "birefringence_at_long_wavelengths": 0.07, "birefringence_at_589_nm": 0.096, "abbe_number": null, "onset_of_direct_absorption_at_1_per_μm_eV": 2.26, "onset_above_band_gap_eV": 0.43, "onset_of_direct_absorption_at_10_per_μm_eV": 3.22, "direct_absorption_at_589_nm_per_μm": 0, "efficiency_of_an_ideal_solar_cell_0.5_μm_thick_by_direct_absorption_percent": 13.1}, "structure": {"cell": {"a": 6.613, "b": 7.233, "c": 8.242}, "sites": [["Ag", "4i", 0, 0, 0.3249], ["Ba", "2b", 0.5, 0, 0], ["Hf", "2d", 0, 0.5, 0], ["S", "8k", 0.1981, 0.3025, 0.8292]], "relaxed_in": "r²SCAN+rVV10", "starting_structure": "a calculated one from the Alexandria database"}, "ground_state": {"method": "r²SCAN+rVV10", "program": "dft", "energy_above_hull_meV_per_atom": 72, "magnetic_order": "none"}, "notes_on_the_results": {"notes": ["Every transition is moved up by 0.59 eV, which makes the least direct gap 2.23 eV, as in HSE06. The band gap in HSE06 is 1.83 eV, and without phonons nothing is absorbed between the two.", "The transition across r²SCAN+rVV10's least direct gap, at the zone-boundary point k = (0, 0, 1), is allowed: its Kane energy 2|p|²/m is 1.23 eV, as a mean over polarisations (0.00 along a, 0.00 along b and 3.7 along c).", "Some polarisation reaches 1 per μm at 2.23 eV, and at 2.92 eV all of them do, a spread of 0.69 eV. By axis, it is first reached at 2.92 eV along a, 2.28 eV along b and 2.23 eV along c.", "Up to 9 eV, the mean ε₂, smoothed, has a peak of 9.4 at 5.2 eV.", "The mean index rises by 0.1746 from 656 to 486 nm, for an Abbe number of 9.8, which doesn't count, since the crystal absorbs at or near those wavelengths.", "Sunlight (AM1.5G) offers 18.8 mA/cm² above the band gap of 1.83 eV, of which a film 500 nm thick on a mirror, with no reflection at its front, absorbs 9.4 by direct transitions. With only the radiative loss of a perfect absorber with that gap, a film's efficiency would be 13.1%. With so indirect a gap a real film also absorbs with a phonon's help, as silicon does, and could be far more efficient."]}, "run_times": {"this_property": ["HSE06 single point with band energies (8 atoms, 96 k-points, bands at 2 k-points): 44 s on 16 vCPUs (AMD EPYC).", "r²SCAN+rVV10 single point with independent-particle optics, 2 runs (8 atoms, 96 k-points): 26 s (1 k-point for the optics, 25 empty bands) and 3.8 min (47 empty bands) on 4 vCPUs (AMD EPYC).", "Together these used 29 vCPU-minutes."]}}